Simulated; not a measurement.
{"formula": "PdSe2", "space_group": "P2_1/c", "property": "point defect", "of": {"defect": "F on Se's site"}, "method": {"name": "HSE06 supercell at one k-point, with the atoms held where r²SCAN+rVV10 left them after a search in PBEsol, and corrected for its size", "program": "VASP 6.6.1, with our DFT code for the band gap and the permittivities, and pydefect 0.10.1 for the correction"}, "notes": ["Charges from +1 to −3 were calculated, in a supercell of 48 atoms whose images lie 10.1 Å apart. There, at one mean-value k-point, away from Γ, VASP relaxed 20 defect structures with PBEsol, and then, with r²SCAN+rVV10, the best at each charge that the defect held. A relaxation stops, often at its first step in the second functional, once it is predicted to gain under 4 meV more in the first or 8 meV in the second, and that gain is counted. One that runs out of steps may have up to 50 meV left. The size correction (after Kumagai and Oba) uses a static permittivity of 9.0 to 18.1 by axis.", "This method has missed carriers that trap themselves on low-spin Co in its oxides, so it may miss one on Pd here, and a level near a band edge may in truth be deeper.", "Only the nearest neighbours are listed, so longer bonds may be left out."], "caution": "Some of these results are doubtful; see the notes after them.", "structure": {"cell": {"a": 4.176, "b": 5.723, "c": 5.88, "beta": 110.62}, "sites": [["Pd", "2a", 0, 0, 0], ["Se", "4e", 0.191, 0.1098, 0.6658]], "relaxed_in": "r²SCAN+rVV10", "starting_structure": "a calculated one from the Alexandria database"}, "values": {"host_band_gap_eV": 1.04, "stable_charges": [0, -1], "transition_levels": [{"charges": "0/-1", "above_valence_band_eV": 0.65, "below_conduction_band_eV": 0.39}]}, "ground_state": {"method": "r²SCAN+rVV10", "program": "our DFT code", "energy_above_hull_meV_per_atom": 10, "magnetic_order": "none"}, "notes_on_the_results": {"notes": ["VASP then ran HSE06 on four of the defect's structures and on the perfect cell, with the atoms held. Those are the states that were stable in r²SCAN or might become so, and the hybrid hasn't tested any other charge. The valence-band top is the perfect cell's highest level, moved by r²SCAN's step from its k-point to the true top, and the gap of 1.0 eV is HSE06's by our DFT code.", "As the Fermi level rises through the gap, the defect's charge goes from 0 to −1. (0/−1) lies 0.65 eV above the valence-band top and 0.39 eV below the conduction-band bottom. No positive state was found to be stable in the gap (though the crossing (+1/0) lies only 0.21 eV inside the valence band).", "Counting from the valence-band top, the study from r²SCAN+rVV10's energies, in the same gap, has (0/−1) at 0.65 eV. Not all of that study's levels are settled.", "At a charge of 0, with one unpaired electron and 56% of the atoms' spin on one Se, it has 2 Pd at 2.15 Å, where Se had 1 Se at 2.40 Å and 2 Pd at 2.45 Å (of which 1 Se is now 2.84 Å away), and lies 0.6 Å off the site. At a charge of −1, it has 2 Pd at 2.15 Å, where Se had 1 Se at 2.40 Å and 2 Pd at 2.45 Å (of which 1 Se is now 2.97 Å away), and lies 0.6 Å off the site.", "The remaining notes are on the crystal's structure and ground state.", "The crystal lies 10 meV per atom above another structure of this formula, one built by analogy with a form of PtSe₂, in space group P-3m1.", "In r²SCAN+rVV10, a gap as narrow as this crystal's is often half the real one, or less."], "on_the_method": {"known_error": "Twenty donors' levels were 0.13 eV from measured ones on average, but the eight deeper than 0.1 eV were 0.3 off and the worst 1.2."}}, "run_times": {"this_property": ["Our DFT code, r²SCAN single point, 2 runs (6 atoms): 7 s (72 k-points) and 16 s (320 k-points) on 4 vCPUs (AMD EPYC).", "Our DFT code, r²SCAN single point with band energies (6 atoms, 162 k-points, bands at 277 k-points): 10 s on 16 vCPUs (AMD EPYC).", "Our DFT code, r²SCAN single point with band energies, 2 runs (6 atoms, 162 k-points): 10 s (bands at 15 k-points) and 12 s (bands at 44 k-points) on 4 vCPUs (AMD EPYC).", "Our DFT code, HSE06 single point with band energies (6 atoms, 126 k-points, bands at 8 k-points): 2.4 min on 16 vCPUs (Intel Xeon).", "Our DFT code, r²SCAN single point with band energies (6 atoms, 160 k-points, bands at 4 k-points): 16 s on 4 vCPUs (Intel Xeon).", "Our DFT code, r²SCAN DFPT Γ-point phonons, permittivity and Born charges with their ground state (6 atoms, 320 k-points, further k-points of its own for the field's response): 1.8 min on 16 vCPUs (Intel Xeon).", "pydefect, finite-size charge corrections, 24 runs: 1 to 3 s each on 4 vCPUs, summing to 51 s.", "Its runs, timed or not, include those on the perfect crystal, and the semilocal search for the defect's structures."]}}